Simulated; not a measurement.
{"formula": "TiCoZn", "space_group": "Cmcm", "property": "magnetic ordering temperature, exchange couplings and magnons", "method": {"name": "r²SCAN linear response, with a classical Monte Carlo", "program": "The DFT code and UppASD 6.0.2"}, "notes": ["The spins are turned slightly, with all the electrons free to relax, and the energy is mapped on E = −Σ J e·e over pairs of unit vectors, so a positive J favours parallel spins.", "The Curie–Weiss temperature is much rougher than an ordering temperature, and can have the wrong sign where couplings compete.", "A coupling's neighbours are the number of such pairs that an atom of its first site has, on average.", "The remaining notes are on the crystal's structure and ground state.", "r²SCAN puts the magnetic metals Cr, Fe and Co too low in energy beside many of their compounds, so one that has been made can seem unstable, most of all where that element is among its competing phases."], "caution": "Some of these results are doubtful; see the notes after them.", "values": {"neel_temperature_K": 114, "mean_field_temperature_K": 157, "curie_weiss_temperature_K": -92, "model_keeps_the_order": true, "magnon_bandwidth_meV": 145, "fastest_magnon_speed_km_per_s": 45, "mean_spins_by_hirshfeld_partitioning_μB": {"Co": 0.72}, "chief_couplings": [{"pair": "Co–Co", "distance_Å": 3.01, "neighbours": 2, "spins": "parallel", "J_meV": 5.22}, {"pair": "Co–Co", "distance_Å": 3.94, "neighbours": 4, "spins": "opposed", "J_meV": -7.14}, {"pair": "Co–Co", "distance_Å": 3.97, "neighbours": 2, "spins": "parallel", "J_meV": -0.2}, {"pair": "Co–Co", "distance_Å": 4.55, "neighbours": 4, "spins": "opposed", "J_meV": -0.36}, {"pair": "Co–Co", "distance_Å": 4.99, "neighbours": 4, "spins": "parallel", "J_meV": 1.21}, {"pair": "Co–Co", "distance_Å": 6.32, "neighbours": 4, "spins": "parallel", "J_meV": -1.09}, {"pair": "Co–Co", "distance_Å": 6.69, "neighbours": 8, "spins": "opposed", "J_meV": -0.31}, {"pair": "Co–Co", "distance_Å": 7.57, "neighbours": 2, "spins": "parallel", "J_meV": -0.77}]}, "structure": {"cell": {"a": 3.975, "b": 8.181, "c": 4.91}, "sites": [["Ti", "4c", 0, 0.2954, 0.25], ["Co", "4c", 0, 0.6063, 0.25], ["Zn", "4a", 0, 0, 0]], "relaxed_in": "r²SCAN", "starting_structure": "a calculated one from the Alexandria database"}, "ground_state": {"method": "r²SCAN", "program": "dft", "energy_above_hull_meV_per_atom": 78, "magnetic_order": "antiferromagnetic", "kind_of_order_is_decided_in_this_method": false}, "notes_on_the_results": {"notes": ["The state that began with all its spins parallel has lost its moments, and lies 3.9 meV per spin above this order in r²SCAN, which is far less than parallel spins do in the model. So its spins don't follow the model, and none of these values can be relied on.", "In this calculation it is a metal. The spins of Co are given the atoms' own moments, by Hirshfeld's partitioning, since the DFT code's figure for the moment that turns with each is much smaller, or of the other sign. The magnons depend on that choice, and are rough.", "All of one atom's couplings add up to: Co +40.6 meV. In such a sum each counts as positive where it favours this order. The model fades them out between 12 and 24 Å, and each sum is of the faded ones, though the chief couplings are given whole. In the model, parallel spins lie 32 meV per spin above this order, with the structure held.", "In the model this order is stable against every small turn, so no spiral, canting or other order lies lower.", "Moments this small change their size as they turn, which the model leaves out, so the temperatures may be wrong by a factor of two or more. Couplings that oppose this order cancel 32% of those that favour it. The Monte Carlo's figure is sensitive to errors in that share.", "The magnons are from linear spin-wave theory without anisotropy. The long waves' speed in the slowest direction couldn't be settled. The higher magnons would be broadened by the electrons' spin flips. The model holds these small moments at a fixed size, so its magnons may be far off.", "The response is on a k-mesh of 702 points, with a smearing of 0.1 eV.", "A metal's distant couplings converge slowly. In our test on 142 metals of up to 16 atoms, by the force theorem, a k-mesh 1.5 times as fine, with the couplings faded out by 36 Å, changed the mean-field temperature by a median 1%. It changed those stiffnesses and magnon speeds that we would give as values by a median 3%, and one in ten by over 14%, and it reversed the order's stability against small turns in 9 of the metals.", "The remaining notes are on the crystal's structure and ground state.", "The magnetic order is undecided, since the lowest states are too close to rank with confidence. DFT often gives a metal weak moments that the real one lacks, so this one's may not be real."]}, "run_times": {"this_property": ["r²SCAN single point (12 atoms, 108 k-points, spin-polarised, light settings): 10 s on 4 vCPUs (AMD EPYC).", "r²SCAN single point with exchange couplings (12 atoms, 702 k-points, spin-polarised): 17 min on 16 vCPUs (Intel Xeon).", "UppASD, classical Heisenberg Monte Carlo temperature scan with the model's ground state and spin waves (4 spins and 2,908 couplings per cell, supercells of some thousands of spins): 5.3 min on 4 vCPUs (AMD EPYC).", "Together these used 4.9 vCPU-hours."]}}